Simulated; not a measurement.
{"formula": "Ca2B6O11", "space_group": "P2_1/c", "property": "point defect", "of": {"defect": "C on O's site", "site": ["O", "4e", 0.1142, 0.6351, 0.0287]}, "method": {"name": "HSE06 supercell at one k-point, with the atoms held where r²SCAN left them after a search in PBEsol, and corrected for its size", "program": "VASP 6.6.1, with our DFT code for the band gap and the permittivities, and pydefect 0.10.1 for the correction"}, "notes": ["The remaining notes are on the crystal's structure and ground state.", "The gap in r²SCAN is typically 20 to 30% too narrow, by our tests."], "caution": "Some of these results are doubtful; see the notes after them.", "values": {"host_band_gap_eV": 7.52, "stable_charges": [4, 2, 1, 0, -1, -2], "further_charges_may_be_stable": true, "transition_levels": [{"charges": "+4/+2", "above_valence_band_eV": 1.04, "below_conduction_band_eV": 6.48}, {"charges": "+2/+1", "above_valence_band_eV": 2.4, "below_conduction_band_eV": 5.12}, {"charges": "+1/0", "above_valence_band_eV": 2.85, "below_conduction_band_eV": 4.67}, {"charges": "0/-1", "above_valence_band_eV": 3.53, "below_conduction_band_eV": 3.99}, {"charges": "-1/-2", "above_valence_band_eV": 5.15, "below_conduction_band_eV": 2.37}]}, "structure": {"cell": {"a": 8.568, "b": 10.724, "c": 8.631, "beta": 111.31}, "sites": [["Ca", "4e", 0.0251, 0.0085, 0.2814], ["Ca", "4e", 0.4157, 0.1615, 0.6406], ["B", "4e", 0.0092, 0.2495, 0.9881], ["B", "4e", 0.196, 0.237, 0.3073], ["B", "4e", 0.24, 0.6157, 0.6212], ["B", "4e", 0.2852, 0.6554, 0.1006], ["B", "4e", 0.287, 0.0635, 0.9599], ["B", "4e", 0.4163, 0.08, 0.267], ["O", "4e", 0.0709, 0.1988, 0.1543], ["O", "4e", 0.0803, 0.6527, 0.6261], ["O", "4e", 0.1142, 0.6351, 0.0287], ["O", "4e", 0.1437, 0.195, 0.4448], ["O", "4e", 0.2199, 0.5506, 0.463], ["O", "4e", 0.2239, 0.1241, 0.8075], ["O", "4e", 0.326, 0.5352, 0.7647], ["O", "4e", 0.3458, 0.7264, 0.6376], ["O", "4e", 0.362, 0.1803, 0.3462], ["O", "4e", 0.3983, 0.5582, 0.1378], ["O", "4e", 0.3997, 0.1189, 0.0959]], "relaxed_in": "r²SCAN", "starting_structure": "a calculated one from the Materials Project"}, "ground_state": {"method": "r²SCAN", "program": "our DFT code", "energy_above_hull_meV_per_atom": 0, "magnetic_order": "none"}, "notes_on_the_results": {"notes": ["Charges from +4 to −2 were calculated, in a supercell of 76 atoms whose images lie 8.6 Å apart. There, at one mean-value k-point, away from Γ, VASP relaxed 26 defect structures with PBEsol, and then, with r²SCAN, the best at each charge that the defect held. A relaxation stops, often at its first step in the second functional, once it is predicted to gain under 4 meV more in the first or 8 meV in the second, and that gain is counted. One that runs out of steps may have up to 50 meV left. The size correction (after Kumagai and Oba) uses a static permittivity of 6.6 to 7.3 by axis. Of three sites it is on the one that is lowest at a charge of −2, by 0.32 and 0.85 eV in PBEsol. Its other charges were started only there, and on another site its levels may differ. Of the eleven sites that O has, only three were calculated.", "VASP then ran HSE06 on seven of the defect's structures and on the perfect cell, with the atoms held. Those are the states that were stable in r²SCAN or might become so, and the hybrid hasn't tested any other charge. The valence-band top is the perfect cell's highest level, moved by r²SCAN's step from its k-point to the true top, and the gap of 7.5 eV is HSE06's by our DFT code.", "As the Fermi level rises through the gap, the defect's charge goes from +4 to +2, then +1, then 0, then −1, then −2. (+4/+2) lies 1.04 eV above the valence-band top and 6.48 eV below the conduction-band bottom. It takes more than one electron at once (negative U), and there the charge +3 lies 0.67 eV higher. (+2/+1) lies 2.40 eV above the valence-band top and 5.12 eV below the conduction-band bottom. (+1/0) lies 2.85 eV above the valence-band top and 4.67 eV below the conduction-band bottom. (0/−1) lies 3.53 eV above the valence-band top and 3.99 eV below the conduction-band bottom. (−1/−2) lies 5.15 eV above the valence-band top and 2.37 eV below the conduction-band bottom.", "Counting from the valence-band top, the study from r²SCAN's energies, in the same gap, has (+4/+2) at 1.02 eV; (+2/+1) at 2.37 eV; (+1/0) at 2.55 eV; (0/−1) at 3.57 eV; (−1/−2) at 5.16 eV.", "At a charge of −2, it has 2 B at 1.44 to 1.56 Å, where O had 2 B at 1.38 to 1.60 Å. At a charge of −1, with one unpaired electron and 64% of the atoms' spin on one C, it has 2 B at 1.51 to 1.59 Å, where O had 2 B at 1.38 to 1.60 Å. At a charge of 0, with two unpaired electrons and 73% of the atoms' spin on one C, it has 2 B at 1.52 to 1.61 Å, where O had 2 B at 1.38 to 1.60 Å. At a charge of +1, with one unpaired electron and 71% of the atoms' spin on one C and one O, it has 1 O at 1.33 Å and 2 B at 1.52 Å, where O had 2 B at 1.38 to 1.60 Å, and one O atom has moved 2.4 Å off its site. At a charge of +2, it has 1 O at 1.26 Å and 2 B at 1.55 to 1.58 Å, where O had 2 B at 1.38 to 1.60 Å, and lies 0.4 Å off the site, and one O atom has moved 2.4 Å towards the defect's site.", "At a charge of +2, HSE06 leaves a force of 1.0 eV/Å, net of any in the perfect cell, on an atom, so that state might gain up to some tenths of an eV by relaxing.", "No charge more positive than +4 was calculated, though it may reach one, so a level may be missing. Each charge's spin was chosen at a k-point that splits degenerate levels, and in PBEsol unless another came close there, so a higher one may be the true one. Only the nearest neighbours are listed, so longer bonds may be left out.", "In the study in r²SCAN, the last hole at a charge of +4 is bound hardly more deeply, if at all, than one that traps itself in the perfect crystal, which gains 0.97 eV with its self-interaction avoided. So it may belong or pass to the host, and that charge may not be stable. HSE06 often makes so wide a gap too narrow, by a few tenths of an eV or, in the widest, by over 2 eV, so levels may lie further from one edge or both than is given, and one just inside the true gap may be missed."], "on_the_method": {"known_error": "Only two deep acceptors' levels were checked, which were 0.06 and 0.13 eV deeper than measured."}}, "run_times": {"this_property": ["Our DFT code, r²SCAN single point (76 atoms, 16 k-points): 23 s on 16 vCPUs (Intel Xeon).", "Our DFT code, HSE06 single point (76 atoms, 8 k-points): 2.4 min on 32 vCPUs (Intel Xeon).", "Our DFT code, r²SCAN single point with band energies (76 atoms, 36 k-points, bands at 4 k-points): 23 s on 16 vCPUs (Intel Xeon).", "Our DFT code, r²SCAN DFPT Γ-point phonons, permittivity and Born charges with their ground state (76 atoms, 16 k-points, further k-points of its own for the field's response): 12 min on 16 vCPUs (Intel Xeon).", "pydefect, finite-size charge corrections, 33 runs: 2 to 3 s each on 4 vCPUs, summing to 77 s.", "Its runs, timed or not, include those on the perfect crystal, and the semilocal search for the defect's structures."]}}